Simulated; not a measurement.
{"fragment": "MoCp2(NH)", "formula": "MoC10H11N", "abbreviations": {"Cp": "cyclopentadienyl, C5H5"}, "face": "β-Mo₂N(001)", "about": "Part of a network of reactions for the thermal atomic layer deposition of Mo2N on itself. The slab was cut from the crystal at rev-vdW-DF2's lattice (a = 4.244, c = 7.987 Å), and is 10.3 Å thick, with its lowest 67% of atoms held and Mo and N outermost. In rev-vdW-DF2 it had the lowest surface energy of 12 endings with the film's own formula, of 8 low-index faces that aren't polar, each in its smallest cell. In rev-vdW-DF2's tests of this slab with Cl, CO and an adatom, a finer k-mesh than the energies' moved an energy of adsorption by up to 0.03 eV (1.3%), a wider cell (where the site was the same) by 0.01 eV (0.4%), and more held layers by 0.01 eV (0.6%), where the percentages are of those energies' mean size. In rev-vdW-DF2 3.5% of the bulk crystal's phonon modes are imaginary, down to 125i cm⁻¹, so it may distort, though this slab didn't. By that functional's static energies this ending would take up more N wherever the film is stable, so a lone fragment here binds to a face that would probably be partly covered. Vibrations are taken on a rigid slab, so by the reduced mass the stretch of a bond to one of its N, other than H's, can be a quarter or more too low. The film is taken to be this form of the crystal, though it may grow in another, or be amorphous.", "method": "Plane-wave PAW DFT. rev-vdW-DF2 made the structures and vibrations, from starts that learned potentials proposed, and r²SCAN+rVV10, optB88-vdW and RPBE are single points on those structures. optB88-vdW is close kin to rev-vdW-DF2, so their agreement shows little, and RPBE has no dispersion, so it binds large fragments too weakly. A star marks what is adsorbed. Each fragment is alone in its cell on a clean face, where a film that grows is crowded and rough. Energies are electronic, with no zero-point energy unless they say so. The slab is Mo108N54, with its lowest 108 atoms held, in a cell of 1.62 nm² by 27.5 Å, with a dipole correction. Its k-mesh is 2×2 shifted for structures and 2×2 shifted for energies, which are extrapolated from a Gaussian smearing of 0.2 eV. Each energy had a search for lower electronic states. rev-vdW-DF2's also tested for a magnet, and the other methods have spin only where it found one. Free molecules and solids were relaxed in rev-vdW-DF2 too, in cells and meshes of their own, and each method has one cutoff for them and the slab. Atoms count as bonded within 1.22 times the sum of their covalent radii plus 0.1 Å, and hollows of different stacking aren't told apart. Wavenumbers are with the slab held still, so by the reduced mass the stretch of a bond to one of its atoms is too low, by up to about half where that atom is much the lighter.", "search": "The learned potential PET-MAD relaxed 112 starts, which were made by docking it at random sites. It then tried 96 changes to the lowest. Another learned potential relaxed 144 more starts. DFT relaxed 4 of the proposed structures.", "known_errors": ["Against 9 binding energies of H, O and small molecules on Ru, Rh and Ir, derived from measurements, the mean absolute error was 0.33 eV (29% of the mean size) in rev-vdW-DF2, 0.49 (43%) in r²SCAN+rVV10, 0.33 (29%) in optB88-vdW and 0.29 (25%) in RPBE. In rev-vdW-DF2, all of them were too strong. RPBE's error is mostly that of NH₃ and two alkanes, which it binds too weakly or not at all. In rev-vdW-DF2, 7 differences between them of over 0.2 eV (0.61 on average) were 25% off, and 100% had the right sign. So rev-vdW-DF2 missed our pass mark (0.2 eV and 25%, with differences under 50% off and 85% right in sign). Trends between faces are barely tested. No measured case had a halogen, a precursor or a large ligand, or was on Mo or a compound.", "In all 26 whole reactions that were checked against tabulated enthalpies (of metal halides, carbonyls and RuO₄), all four methods put the way from the gaseous precursor to the film too far uphill, by a mean 1.6 to 1.9 eV a molecule (47% to 57% of the mean size). Their spread doesn't show this error, and how it's shared among the steps is unknown.", "A random 75 early fragments were searched again, about three times as hard and from another seed. In rev-vdW-DF2 that found a state over 0.1 eV lower (3% of a mean formation energy) in 6 of them, by at most 0.8 eV. The larger ones among them had had about 50 to 65 starts on PET-MAD, where later ones have 112."], "first_starts_that_became_something_else_on_PET-MAD": {"MoH(cyclo[CCHCHCHCH])Cp(NH)*": 8, "Mo(cyclo[CCHCHCHCH])Cp(NH)* + H*": 3, "Mo([CH]1[CH][CH][CH]([CH]2[CH][CH][CH][CH]2)[CH]1)(NH)*": 1, "MoCp(NH)* + (Cp)*": 1}, "formation_energy_eV": {"reaction": "Mo(solid) + 10 CH4(g) + NH3(g) → MoCp2(NH)* + 16 H2(g)", "rev-vdW-DF2": 8.49, "r²SCAN+rVV10": 9.66, "optB88-vdW": 8.41, "RPBE": 12.51, "range": "4.10 eV, 42% of their mean size (1.25 eV without RPBE)", "signs": "agree"}, "in_rev-vdW-DF2": {"bonded": "Mo to 2 Mo and 1 N; C to 1 Mo (×2); C to 2 Mo (×2); H to 1 Mo (×2); N to 1 Mo", "bonds_to_the_slab_Å": {"Mo1–N(s)": [2.29], "Mo1–Mo(s)": [2.69, 2.9], "C12–Mo(s)": [2.23], "C16–Mo(s)": [2.24], "C18–Mo(s)": [2.28, 2.34], "H19–Mo(s)": [2.09], "C20–Mo(s)": [2.29, 2.34], "H21–Mo(s)": [2.11], "N22–Mo(s)": [2.0]}, "own_bonds_Å": {"Mo1–C2": 2.44, "Mo1–C4": 2.38, "C2–C4": 1.43, "Mo1–C6": 2.32, "C4–C6": 1.43, "Mo1–C8": 2.31, "C6–C8": 1.42, "Mo1–C10": 2.38, "C2–C10": 1.41, "C8–C10": 1.43, "Mo1–C14": 2.21, "C12–C14": 1.51, "C14–C16": 1.51, "C16–C18": 1.47, "C18–H19": 1.14, "C12–C20": 1.47, "C18–C20": 1.48, "C20–H21": 1.15, "Mo1–N22": 1.9}, "bader_charge_e": -0.98, "bader_charges_e": {"Mo1": 1.35, "C2": -0.12, "C4": -0.13, "C6": -0.12, "C8": -0.13, "C10": -0.11, "C12": -0.2, "C14": -0.2, "C16": -0.23, "C18": -0.28, "C20": -0.29, "N22": -1.15}, "work_function_eV": {"clean": 4.16, "with_it": 3.49}, "d_band_centre_of_the_bonded_atoms_when_clean_eV": -0.31, "largest_move_of_a_slab_atom_Å": 0.24, "wavenumbers_cm-1": "60 71 85 127 130 175 202 217 270 281 305 318 328 341 376 385 514 554 559 582 589 611 701 712 724 763 766 786 796 797 821 826 840 870 883 888 906 926 937 990 997 999 1018 1042 1045 1049 1057 1115 1144 1187 1222 1238 1257 1277 1353 1359 1408 1420 2482 2521 2900 3039 3054 3089 3124 3136 3147 3158 3362", "poses_and_their_eV_above_it_on_the_structures_mesh": [["Mo to 2 Mo and 1 N; C to 1 Mo (×2); C to 2 Mo (×2); H to 1 Mo (×2); N to 1 Mo", 0.0], ["Mo to 2 Mo and 1 N; C to 1 Mo (×2); C to 2 Mo (×2); H to 1 Mo (×2); N to 1 Mo", 0.07], ["Mo to 4 Mo and 1 N; C to 1 Mo (×2); C to 2 Mo (×2); H to 1 Mo (×2); N to 2 Mo", 0.27]], "structure_Å": "Mo1 0.00 0.00 2.04; C2 1.11 -1.94 3.01; H3 1.95 -2.46 2.56; C4 -0.27 -2.24 2.81; H5 -0.65 -3.07 2.23; C6 -1.04 -1.35 3.62; H7 -2.12 -1.33 3.68; C8 -0.14 -0.48 4.29; H9 -0.41 0.32 4.98; C10 1.19 -0.85 3.91; H11 2.11 -0.38 4.26; C12 0.95 2.96 1.99; H13 0.19 3.56 2.51; C14 1.35 1.64 2.62; H15 1.32 1.72 3.72; C16 2.74 1.35 2.10; H17 3.41 0.70 2.66; C18 3.24 2.57 1.47; H19 4.30 2.89 1.73; C20 2.16 3.58 1.45; H21 2.37 4.65 1.80; N22 -1.68 0.87 1.87; H23 -2.43 1.05 2.54; Mo(s) 0.50 -1.24 -0.29; N(s) 0.53 0.90 0.00; Mo(s) -1.72 0.84 -0.13; Mo(s) 0.61 3.01 -0.21; Mo(s) 2.75 1.01 -0.11; Mo(s) 4.70 3.00 -0.32; Mo(s) 2.60 5.05 -0.25"}, "doubts": ["Some of these results are doubtful; see the notes after them."], "notes_on_the_results": {"doubts": ["It had the program's warning on its electronic state: density in vacuum.", "It has a ring that lies on the slab, and holds its Mo by only one carbon, so it's well on the way to splitting.", "In DFT 1 of its 4 starts didn't stay whole, and the lowest of those became MoCp(NH)* + (Cp)*, so this minimum may be a high and short-lived one, whose energy is no guide to how strongly the face binds it."]}, "run_times": ["a search for a fragment's poses with the learned potential PET-MAD (185 atoms): 1,710 s on 16 vCPUs (AMD EPYC).", "relaxations with a learned potential, and not DFT (185 atoms): 45 s on one shared H100.", "rev-vdW-DF2 relaxation of a slab, 5 runs (162 to 185 atoms): 446 to 1,110 s each on 16 vCPUs (AMD EPYC, Intel Xeon).", "rev-vdW-DF2 single point on a slab, with a search for lower electronic states, 3 runs (162 to 185 atoms): 73 to 807 s each on 16 vCPUs (AMD EPYC, Intel Xeon).", "r²SCAN+rVV10 single point on a slab, with a search for lower electronic states, 2 runs (162 to 185 atoms): 229 to 326 s each on 16 vCPUs (AMD EPYC).", "optB88-vdW single point on a slab, with a search for lower electronic states, 2 runs (162 to 185 atoms): 88 to 213 s each on 16 vCPUs (Intel Xeon).", "RPBE single point on a slab, with a search for lower electronic states, 2 runs (162 to 185 atoms): 68 to 117 s each on 16 vCPUs (AMD EPYC).", "rev-vdW-DF2 force constants of an adsorbate by finite differences in the DFT code, 4 runs (185 atoms): 1,705 to 2,752 s each on 16 vCPUs (AMD EPYC, Intel Xeon)."]}